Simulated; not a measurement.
{"formula": "Sr2LaNpP4", "space_group": "P2/m", "property": "relaxed structure and formation energy", "method": {"name": "r²SCAN+rVV10", "program": "dft", "known_error": "On compounds of Pa to Cm in our tests, with or without rVV10, it missed over 50 measured formation enthalpies by 0.07 to 0.08 eV per atom and 147 volumes by 2.2% on average."}, "notes": ["A learned potential took the relaxation's first steps, and DFT finished it. No distortion of lower symmetry was looked for, except any that an order of spins or orbitals brings, so the crystal may be unstable against one.", "The values with spin–orbit coupling rest on a further run, with no atom moved and the spins started along c. All the others leave it out. With Pa to Cm we haven't tested the coupling's effect on the formation energy against measurement, and it can differ much between functionals and between programs.", "The hull is built from a list of measured and predicted phases of these elements, in the same method. Most of those were relaxed by a learned potential and then loosely by DFT, which in a few left the potential's cell as it was.", "In our tests the cohesive energies of Th to Cm missed by up to 1 eV per atom.", "The states at the Fermi level are averaged over about 0.1 eV.", "A label such as Sr1 counts that element's sites, in the structure's order.", "Our list of phases has no other structure of this formula, so none was compared.", "A partly filled 5f shell has several states in r²SCAN, and a calculation can end in one that is up to 0.1 eV per atom above the lowest, with another gap and another ranking of the magnetic orders. In our tests, r²SCAN's volumes for metals with moments on uranium, plutonium or americium ran from 6% too small to 15% too large.", "The moments on neptunium are the spins alone, without the orbital moment, which opposes the spin and is usually as large or larger. The real moments on neptunium, and their order, may be quite different, and in many such metals they vanish.", "Neptunium has no stable isotope, so this crystal is radioactive.", "r²SCAN+rVV10 can give a metal moments that are too large, or that the real one lacks, and can choose the wrong order."], "structure": {"cell": {"a": 7.306, "b": 4.234, "c": 7.355, "beta": 109.22}, "sites": [["Sr", "1a", 0, 0, 0], ["Sr", "1e", 0.5, 0.5, 0], ["La", "1f", 0, 0.5, 0.5], ["Np", "1g", 0.5, 0, 0.5], ["P", "2m", 0.2633, 0, 0.7225], ["P", "2n", 0.2776, 0.5, 0.2841]], "relaxed_in": "r²SCAN+rVV10", "before_relaxation": {"source": "a calculated one from the Alexandria database", "space_group": "P2/m", "cell": {"a": 7.325, "b": 4.232, "c": 7.361, "beta": 109.19}, "sites": [["Sr", "1a", 0, 0, 0], ["Sr", "1e", 0.5, 0.5, 0], ["La", "1f", 0, 0.5, 0.5], ["Np", "1g", 0.5, 0, 0.5], ["P", "2m", 0.2637, 0, 0.7198], ["P", "2n", 0.2791, 0.5, 0.2868]]}}, "values": {"formation_energy_eV_per_atom": -1.382, "energy_above_hull_meV_per_atom": 68, "cohesive_energy_eV_per_atom": 4.78, "band_gap_eV": 0.0, "states_at_fermi_level_per_eV_per_atom": 0.23, "unenhanced_sommerfeld_coefficient_mJ_per_K2_per_mol_of_atoms": 0.53, "density_g_per_cm3": 5.22, "volume_Å3_per_atom": 26.86, "magnetic_order": "antiferromagnetic", "kind_of_order_is_decided_in_this_method": true, "net_moment_μB_per_formula_unit": 0.0, "formation_energy_with_spin_orbit_eV_per_atom": -1.388, "band_gap_with_spin_orbit_eV": 0.0, "states_at_fermi_level_with_spin_orbit_per_eV_per_atom": 0.24, "dimensions_of_bonding": 3, "is_polar": false, "nearest_neighbours_Å": {"Np–P": 2.74, "La–P": 2.96, "Sr–P": 3.04}, "neighbours": {"Sr1": "6 P (4 at 3.19 and 2 at 3.23 Å) [SrP₆ octahedron, angles 83 to 97°]", "Sr2": "6 P (2 at 3.04 and 4 at 3.05 Å) [SrP₆ octahedron, angles 82 to 98°]", "La": "6 P at 2.96 Å [LaP₆ octahedron, angles 82 to 98°]", "Np": "6 P (2 at 2.74 and 4 at 2.82 Å) [NpP₆ octahedron, angles 83 to 97°]", "P1": "1 Np at 2.74 Å, 2 La at 2.96 Å and 3 Sr (2 at 3.05 and 1 at 3.23 Å)", "P2": "2 Np at 2.82 Å, 1 La at 2.96 Å and 3 Sr (1 at 3.04 and 2 at 3.19 Å)"}, "lowest_mixture_of_other_formulas": [{"formula": "SrNpP2", "space_group": "R-3m", "share_of_atoms": 0.5, "formation_energy_eV_per_atom": -1.362, "structure_is_from": "Alexandria"}, {"formula": "LaP", "space_group": "Fm-3m", "share_of_atoms": 0.25, "formation_energy_eV_per_atom": -1.819, "structure_is_from": "the Materials Project"}, {"formula": "SrP", "space_group": "P-62m", "share_of_atoms": 0.25, "formation_energy_eV_per_atom": -1.258, "structure_is_from": "the Materials Project"}], "energy_above_that_mixture_meV_per_atom": 68}, "notes_on_the_results": {"notes": ["Through its 6 P, Sr1 shares edges with 6 Sr, 4 La and 2 Np, and corners with 6 Np. Through its 6 P, Sr2 shares edges with 6 Sr, 2 La and 4 Np, and corners with 6 La. Through its 6 P, La shares edges with 6 Sr, 2 La and 4 Np, and corners with 6 Sr. Through its 6 P, Np shares edges with 6 Sr, 4 La and 2 Np, and corners with 6 Sr.", "The formation energy is relative to fcc Sr (ferromagnetic in r²SCAN+rVV10, unlike the real metal; the moments lower that metal by about 8 meV per Sr atom), double hcp La, α-Np and black P (measured enthalpies usually start from red P or else from white P, which lies higher).", "Its electrons could fill whole bands, but these overlap the next by at least 1.07 eV. DFT can miss strong correlation in the 5f bands of neptunium, so the real states at the Fermi level may be quite different."]}, "run_times": {"relaxation_and_ground_state": ["The learned potential PET-OMat, first guess at the structure, which DFT may not use (8 atoms): 8 s on 4 vCPUs (AMD EPYC).", "r²SCAN+rVV10 single point, 2 runs (8 atoms): 43 s (144 k-points, light settings) and 60 s (48 k-points, spin-polarised) on 4 vCPUs (Intel Xeon).", "r²SCAN+rVV10 single point, 18 runs (spin-polarised): from 15 s (8 atoms, 144 k-points, light settings) to 1.8 min (16 atoms, 216 k-points) on 16 vCPUs, summing to 14 min.", "r²SCAN+rVV10 relaxation (8 atoms, 200 k-points, spin-polarised, 6 steps): 62 s on 16 vCPUs (AMD EPYC).", "r²SCAN+rVV10 single point with band energies (16 atoms, 216 k-points, bands at 183 k-points, spin-polarised): 2.9 min on 16 vCPUs (Intel Xeon).", "r²SCAN+rVV10 single point with density of states (16 atoms, 40 k-points, 320-point k-mesh for the density of states, spin-polarised): 29 s on 16 vCPUs (AMD EPYC).", "r²SCAN+rVV10+SOC single point with density of states (16 atoms, 40 k-points, 320-point k-mesh for the density of states): 14 min on 16 vCPUs (Intel Xeon).", "Together these used 8.8 vCPU-hours."]}}